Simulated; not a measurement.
{"material": "amorphous SiO₂/largely crystalline HfO₂ with an oxide layer of 75% Ta and 25% Y", "family": "dipole layers between amorphous silica and largely crystalline hafnia", "design": {"dopant": "Ta", "codopant": "Y", "share": 25}, "added_cations_1e14_per_cm2": {"Ta": 5.44, "Y": 1.81}, "method": "Learned potentials made this structure. NEP89 quenched the two films, and PET-MAD relaxed them, and then, with every mass set to 25 u, melted the middle of the stack at 5000 K, held it at 3200 K for 4.5 ps, cooled it to 1400 K in 9 ps and then to 100 K, and relaxed it. r²SCAN at 500 eV (PAW, Γ point, dipole correction) then relaxed it for up to 12 steps, towards 0.12 eV/Å. Atoms tagged 0 stayed where the potentials put them, and those tagged 2 moved as one body. The undoped stacks' and crystalline oxides' values were calculated beforehand in the DFT code, with the same PAW files. A threshold shift is the vacuum step of a blank, which is the same stack with a layer of HfO₂, less this stack's.", "check_against_measurements": "This method missed its check: for six elements, differences between mean shifts were 0.32 V off, where 0.25 was allowed and predicting no change gives 0.44. That supports a large change's direction, and not its size. The other quantities are unchecked. Measured with Y alone, in other stacks: −0.14 V for 0.1 nm of its oxide, and −0.22 V for 0.7 nm (Zheng et al., IEEE Transactions on Electron Devices, 2022).", "limits": "There is no silicon channel, gate metal or fixed charge, and the layer was put at the interface by hand. The potentials have no explicit long-range electrostatics. PET-MAD's energies favour large dipoles more than r²SCAN's do, so it probably exaggerates differences between layers. The slab's free faces can set its gap. The melt's height is fixed by an assumed volume for each oxide, which the added thickness mostly repeats.", "note": "This is one small glass. Its step scatters from glass to glass by 0.6 to 1.2 V, depending on the layer, so only the mean of many is a prediction. A state's shares are as the DFT code divides it among the atoms, and another division would give other shares.", "zero_of_the_shifts": "The blank only adds HfO₂ to HfO₂, which should shift nothing, yet its vacuum step lies 0.26 ± 0.05 V from that of the stack with no layer, for an unknown cause. So the zero of these shifts is unsure by about that much, and those from the blank were mostly more negative than the measured ones. This layer's mean shift is negative from the blank and positive from the stack with no layer, so the calculation doesn't show which way it moves a threshold.", "threshold_shift_of_all_cells_V": {"mean": -0.207, "standard_error": 0.069, "cells": 126, "mean_from_the_stack_with_no_layer": 0.056}, "r2SCAN": {"vacuum_step_hafnia_less_silica_eV": -1.6, "slab_gap_eV": 3.614, "highest_filled_state_shares": {"Si": 0.0, "O": 0.93, "Hf": 0.06, "Ta": 0.0, "Y": 0.0}, "lowest_empty_state_shares": {"Si": 0.01, "O": 0.34, "Hf": 0.06, "Ta": 0.59, "Y": 0.0}, "threshold_shift_V": 0.196, "largest_force_left_eV_per_angstrom": 0.048, "dopants": {"Ta": {"effective_coordination_number": 4.7, "oxygen_bond_angstrom": 1.916, "share_of_its_oxygens_on_Si": 0.26, "share_of_its_oxygens_on_Hf": 0.56}, "Y": {"effective_coordination_number": 5.85, "oxygen_bond_angstrom": 2.303, "share_of_its_oxygens_on_Si": 0.18, "share_of_its_oxygens_on_Hf": 0.45}}, "Si_O_Si_bridges": 45, "oxygens_on_one_Si": 7, "O_O_bonds": 0}, "structure_from_the_learned_potentials": {"cell_angstrom": [10.5, 10.5, 30.0], "elements": "Si O Si O O Si Si O Si O O O O Si O Si O O O O Si O Si O O Si Si Si O O O O Si O O Si O O O Si O O O Si O Si O O O O O O O Si Si O O O O O O O Si Si Si O Si O O Si O O O Hf O O O Hf Hf O Hf O O O O O O O O O O Hf O O O Hf O O O Hf O O O O O Hf O O O Hf O Hf O Hf Hf O Hf O O O O O Hf Hf O Hf Hf O O O Hf O Hf Hf O O Hf O O O Hf O Hf Hf O O Ta Ta Ta Ta O Y O O O O O O O O Ta Y O O O Ta O O O O", "tags": "00001100011011111111101000011110101011010100110101001100111000000000110012211121221212212221111111212211222122122122121112221111221221122122211111111111111111111111111111", "positions_angstrom": [[4.75, 7.036, 8.837], [2.42, 5.132, 6.091], [0.911, 1.338, 6.356], [9.968, 1.146, 5.587], [8.293, 0.612, 12.132], [7.171, 5.502, 9.494], [4.015, 5.354, 6.469], [6.361, 6.863, 9.047], [9.177, 10.267, 6.02], [10.258, 7.821, 10.096], [5.644, 0.587, 12.203], [8.077, 5.046, 8.19], [3.062, 3.044, 13.833], [4.274, 0.79, 11.133], [5.934, 4.607, 10.094], [0.265, 7.908, 11.667], [3.121, 4.444, 10.364], [9.412, 4.017, 12.486], [4.566, 0.542, 9.536], [2.081, 8.893, 9.562], [1.772, 4.792, 9.555], [4.184, 5.686, 8.078], [3.033, 8.462, 10.821], [8.884, 2.545, 8.302], [4.571, 6.675, 5.681], [6.017, 2.934, 6.444], [1.333, 4.062, 6.685], [6.972, 1.41, 11.644], [1.895, 7.843, 11.852], [0.078, 3.348, 17.628], [3.902, 9.605, 11.525], [9.097, 10.41, 7.66], [8.105, 3.647, 13.366], [2.568, 8.235, 5.7], [2.804, 1.268, 11.71], [8.727, 3.839, 7.329], [10.2, 9.334, 12.16], [7.003, 1.325, 10.009], [7.56, 3.459, 6.239], [9.71, 5.201, 11.414], [10.188, 4.301, 6.692], [7.069, 2.852, 12.408], [1.618, 2.688, 5.85], [0.97, 7.788, 9.053], [1.671, 6.334, 9.087], [9.823, 0.361, 11.696], [4.386, 8.223, 7.777], [0.326, 1.282, 12.602], [6.209, 0.022, 7.696], [9.903, 0.7, 10.1], [0.701, 8.116, 7.518], [10.209, 9.089, 5.5], [0.407, 4.613, 10.464], [3.931, 4.42, 13.798], [6.171, 10.5, 6.066], [0.667, 1.459, 7.956], [8.318, 5.588, 10.656], [4.783, 2.473, 10.991], [4.066, 7.315, 10.275], [5.818, 1.536, 5.605], [7.659, 10.104, 5.49], [1.819, 3.884, 8.206], [4.148, 8.184, 6.154], [5.887, 1.155, 8.806], [1.2, 8.951, 6.214], [4.926, 4.071, 6.052], [9.696, 1.158, 8.546], [5.078, 9.391, 5.565], [8.476, 2.674, 14.65], [4.619, 4.052, 10.896], [1.77, 10.483, 6.226], [5.759, 2.565, 8.015], [6.25, 7.636, 20.923], [4.228, 2.487, 24.086], [0.228, 9.491, 22.497], [6.674, 4.187, 20.976], [3.938, 6.604, 19.188], [6.341, 9.369, 20.064], [6.894, 7.737, 22.983], [10.18, 6.897, 18.888], [4.231, 5.986, 24.084], [3.085, 0.738, 24.507], [9.098, 3.952, 20.432], [5.527, 7.735, 24.455], [6.076, 7.684, 14.221], [0.23, 5.989, 22.497], [5.478, 9.49, 22.499], [1.127, 1.48, 15.224], [0.275, 4.237, 24.452], [8.004, 2.487, 22.694], [8.006, 5.987, 22.692], [10.264, 2.757, 15.814], [7.262, 10.431, 14.71], [2.05, 5.746, 17.179], [0.901, 5.002, 20.11], [5.394, 5.703, 20.375], [8.288, 9.09, 19.506], [2.926, 10.456, 14.106], [8.334, 4.237, 24.505], [1.829, 6.592, 19.109], [5.476, 2.488, 22.498], [3.086, 7.738, 24.506], [5.834, 4.652, 18.662], [8.982, 1.785, 19.354], [0.225, 2.486, 22.494], [9.48, 2.486, 24.082], [3.084, 4.238, 24.51], [6.434, 8.127, 18.193], [5.526, 4.236, 24.455], [9.482, 9.486, 24.085], [6.941, 0.698, 20.874], [9.479, 5.986, 24.082], [0.278, 0.738, 24.454], [4.646, 0.996, 17.693], [1.643, 4.237, 22.981], [2.756, 9.488, 22.695], [0.228, 3.032, 19.507], [5.478, 5.987, 22.498], [2.134, 2.718, 19.646], [0.492, 0.015, 19.06], [5.282, 2.035, 19.408], [8.336, 0.739, 24.51], [4.23, 9.487, 24.084], [6.893, 0.737, 22.984], [3.928, 4.44, 20.885], [2.257, 9.809, 19.557], [9.542, 5.819, 20.586], [5.275, 1.038, 15.774], [2.753, 2.488, 22.696], [2.757, 5.986, 22.695], [3.746, 2.499, 20.683], [5.526, 0.739, 24.456], [1.643, 0.736, 22.98], [4.491, 7.898, 17.669], [1.806, 7.992, 20.583], [8.005, 9.488, 22.701], [1.645, 7.737, 22.981], [2.79, 0.639, 20.937], [8.336, 7.734, 24.509], [0.277, 7.738, 24.453], [6.892, 4.237, 22.981], [2.916, 5.613, 14.258], [9.175, 0.003, 18.336], [7.268, 2.51, 20.072], [5.166, 6.213, 16.57], [2.371, 8.313, 17.984], [8.361, 7.506, 18.105], [7.277, 1.261, 15.933], [5.26, 4.166, 16.994], [1.487, 5.968, 15.443], [4.63, 4.727, 12.393], [5.19, 9.801, 14.198], [2.782, 0.402, 17.733], [4.572, 9.653, 19.051], [7.849, 6.569, 16.426], [0.209, 4.631, 15.123], [6.911, 0.531, 17.743], [7.521, 5.064, 13.925], [1.095, 7.741, 15.28], [3.956, 2.927, 17.244], [2.06, 1.448, 13.423], [1.993, 9.661, 16.06], [6.769, 3.155, 16.627], [9.149, 1.161, 16.594], [7.887, 6.272, 19.546], [6.546, 6.2, 15.098], [4.13, 8.967, 16.028], [5.158, 4.49, 14.896], [10.181, 6.521, 12.284], [9.332, 8.846, 17.168]]}, "structure_after_r2SCAN": {"cell_angstrom": [10.5, 10.5, 30.0], "elements": "Si O Si O O Si Si O Si O O O O Si O Si O O O O Si O Si O O Si Si Si O O O O Si O O Si O O O Si O O O Si O Si O O O O O O O Si Si O O O O O O O Si Si Si O Si O O Si O O O Hf O O O Hf Hf O Hf O O O O O O O O O O Hf O O O Hf O O O Hf O O O O O Hf O O O Hf O Hf O Hf Hf O Hf O O O O O Hf Hf O Hf Hf O O O Hf O Hf Hf O O Hf O O O Hf O Hf Hf O O Ta Ta Ta Ta O Y O O O O O O O O Ta Y O O O Ta O O O O", "tags": "00001100011011111111101000011110101011010100110101001100111000000000110012211121221212212221111111212211222122122122121112221111221221122122211111111111111111111111111111", "positions_angstrom": [[4.75, 7.036, 8.837], [2.42, 5.132, 6.091], [0.911, 1.338, 6.356], [9.968, 1.146, 5.587], [8.211, 0.588, 12.125], [7.164, 5.505, 9.479], [4.015, 5.354, 6.469], [6.361, 6.863, 9.047], [9.177, 10.267, 6.02], [10.251, 7.83, 10.088], [5.556, 0.65, 12.165], [8.077, 5.046, 8.19], [2.96, 3.096, 13.695], [4.197, 0.842, 11.086], [5.923, 4.602, 10.053], [0.236, 7.919, 11.661], [3.084, 4.485, 10.344], [9.324, 4.04, 12.464], [4.547, 0.548, 9.512], [2.075, 8.901, 9.55], [1.735, 4.797, 9.544], [4.184, 5.686, 8.078], [3.016, 8.476, 10.812], [8.884, 2.545, 8.302], [4.571, 6.675, 5.681], [6.017, 2.934, 6.444], [1.333, 4.062, 6.685], [6.917, 1.411, 11.624], [1.866, 7.857, 11.833], [-0.238, 3.441, 17.51], [3.854, 9.636, 11.533], [9.097, 10.41, 7.66], [7.962, 3.722, 13.283], [2.568, 8.235, 5.7], [2.702, 1.282, 11.621], [8.727, 3.839, 7.329], [10.149, 9.34, 12.15], [6.987, 1.326, 9.999], [7.56, 3.459, 6.239], [9.676, 5.218, 11.403], [10.188, 4.301, 6.692], [6.987, 2.886, 12.305], [1.618, 2.688, 5.85], [0.97, 7.788, 9.053], [1.651, 6.334, 9.074], [9.734, 0.35, 11.669], [4.386, 8.223, 7.777], [0.196, 1.345, 12.519], [6.209, 0.022, 7.696], [9.849, 0.673, 10.084], [0.701, 8.116, 7.518], [10.209, 9.089, 5.5], [0.376, 4.617, 10.466], [3.795, 4.479, 13.664], [6.171, 10.5, 6.066], [0.667, 1.459, 7.956], [8.296, 5.629, 10.646], [4.691, 2.507, 10.928], [4.063, 7.339, 10.273], [5.818, 1.536, 5.605], [7.659, 10.104, 5.49], [1.819, 3.884, 8.206], [4.148, 8.184, 6.154], [5.887, 1.155, 8.806], [1.2, 8.951, 6.214], [4.926, 4.071, 6.052], [9.696, 1.158, 8.546], [5.078, 9.391, 5.565], [8.253, 2.76, 14.589], [4.585, 4.083, 10.835], [1.77, 10.483, 6.226], [5.759, 2.565, 8.015], [5.884, 7.696, 20.735], [3.8, 2.531, 23.91], [-0.2, 9.535, 22.322], [6.281, 4.219, 20.8], [3.605, 6.676, 19.024], [6.039, 9.412, 19.854], [6.466, 7.781, 22.807], [9.868, 6.917, 18.686], [3.803, 6.03, 23.909], [2.657, 0.782, 24.332], [8.72, 4.022, 20.277], [5.099, 7.78, 24.279], [5.855, 7.731, 14.062], [-0.198, 6.033, 22.321], [5.051, 9.534, 22.323], [0.947, 1.56, 15.11], [-0.153, 4.281, 24.276], [7.576, 2.531, 22.518], [7.579, 6.032, 22.516], [10.05, 2.799, 15.706], [7.042, 10.481, 14.612], [1.834, 5.804, 16.994], [0.56, 5.055, 19.963], [5.013, 5.758, 20.215], [8.001, 9.129, 19.363], [2.722, 10.5, 14.001], [7.907, 4.282, 24.329], [1.508, 6.637, 18.937], [5.048, 2.533, 22.323], [2.658, 7.782, 24.331], [5.486, 4.753, 18.505], [8.663, 1.833, 19.227], [-0.203, 2.53, 22.319], [9.052, 2.53, 23.906], [2.656, 4.282, 24.334], [6.148, 8.208, 17.994], [5.098, 4.28, 24.279], [9.055, 9.53, 23.91], [6.564, 0.752, 20.695], [9.051, 6.03, 23.906], [-0.15, 0.782, 24.278], [4.338, 1.058, 17.514], [1.215, 4.282, 22.806], [2.328, 9.532, 22.519], [-0.123, 3.096, 19.384], [5.051, 6.031, 22.322], [1.764, 2.732, 19.548], [0.213, 0.082, 18.954], [4.929, 2.102, 19.225], [7.909, 0.783, 24.334], [3.802, 9.532, 23.908], [6.465, 0.782, 22.808], [3.543, 4.498, 20.702], [1.981, 9.848, 19.391], [9.19, 5.876, 20.406], [5.036, 1.088, 15.624], [2.326, 2.532, 22.521], [2.329, 6.03, 22.519], [3.409, 2.545, 20.54], [5.098, 0.783, 24.281], [1.215, 0.781, 22.804], [4.2, 7.934, 17.495], [1.459, 8.032, 20.403], [7.577, 9.532, 22.525], [1.217, 7.782, 22.805], [2.535, 0.659, 20.767], [7.908, 7.779, 24.333], [-0.151, 7.783, 24.277], [6.464, 4.282, 22.805], [2.762, 5.656, 14.106], [8.912, 0.049, 18.221], [6.924, 2.557, 19.899], [4.912, 6.275, 16.386], [2.05, 8.363, 17.807], [8.079, 7.567, 17.933], [7.042, 1.311, 15.838], [4.988, 4.212, 16.838], [1.288, 6.0, 15.252], [4.583, 4.795, 12.311], [4.983, 9.83, 14.064], [2.484, 0.457, 17.568], [4.264, 9.686, 18.854], [7.602, 6.605, 16.28], [0.019, 4.653, 14.988], [6.649, 0.578, 17.632], [7.35, 5.145, 13.771], [0.875, 7.765, 15.086], [3.658, 2.991, 17.034], [1.922, 1.516, 13.324], [1.714, 9.698, 15.898], [6.504, 3.176, 16.576], [8.92, 1.201, 16.483], [7.56, 6.351, 19.378], [6.317, 6.25, 14.939], [3.86, 9.018, 15.88], [5.01, 4.519, 14.77], [10.164, 6.527, 12.283], [9.064, 8.916, 17.025]]}, "run_times": ["melt and quench of 2 cells with the learned potential PET-MAD, 64 runs (170 atoms): 2,291 to 6,774 s each on 4 vCPUs (AMD EPYC, Intel Xeon).", "r²SCAN relaxation, 128 runs (170 atoms): 118 to 1,296 s each on 16 vCPUs (AMD EPYC, Intel Xeon).", "HSE06 single point, 4 runs (170 atoms): 442 to 1,157 s each on 16 vCPUs (AMD EPYC)."]}